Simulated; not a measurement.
{"formula": "ZnCN2", "space_group": "I-42d", "property": "point defect", "of": {"defect": "Zn on N's site"}, "method": {"name": "r²SCAN supercell at one k-point, searched from several starting structures in PBEsol, corrected for its size, and set against HSE06's band edges", "program": "VASP 6.6.1, with our DFT code for the band edges and the permittivity, and pydefect 0.10.1 for the correction", "known_error": "This sort of defect wasn't checked systematically, but donors' levels deeper than 0.1 eV were 0.4 eV from measured ones on average, and anion vacancies' 0.6 eV; formation energies were 0.5 eV off for Schottky and Frenkel pairs, nearly all in halides, and a like calculation of neutral oxygen vacancies was 0.8 eV off."}, "notes": ["Charges from +3 to −3 were calculated, in a supercell of 64 atoms whose images lie 10.3 Å apart. There, at one mean-value k-point, away from Γ, VASP relaxed 21 defect structures with PBEsol, and then, with r²SCAN, the best at each charge that the defect held. A relaxation stops, often at its first step in the second functional, once it is predicted to gain under 4 meV more in the first or 8 meV in the second, and that gain is counted. One that runs out of steps may have up to 50 meV left. The size correction (after Kumagai and Oba) uses a static permittivity of 5.7 to 8.7 by axis.", "The remaining notes are on the crystal's structure and ground state.", "The gap in r²SCAN is typically 20 to 30% too narrow, by our tests."], "caution": "Some of these results are doubtful; see the notes after them.", "values": {"stable_charges": null, "transition_levels": null, "formation_energy_with_fermi_level_at_valence_band_top_eV": null, "formation_energy_with_fermi_level_in_mid_gap_eV": null}, "structure": {"cell": {"a": 8.786, "c": 5.411}, "sites": [["Zn", "8d", 0.0464, 0.25, 0.125], ["C", "8d", 0.5685, 0.25, 0.125], ["N", "16e", 0.0723, 0.6912, 0.4202]], "relaxed_in": "r²SCAN", "starting_structure": "a measured one from the Crystallography Open Database"}, "ground_state": {"method": "r²SCAN", "program": "our DFT code", "energy_above_hull_meV_per_atom": 0, "magnetic_order": "none"}, "notes_on_the_results": {"notes": ["The band edges are HSE06's, by our DFT code, 4.9 eV apart. Aligned by the mean electrostatic potential, HSE06's valence-band top lies 0.58 eV below r²SCAN's, and its conduction-band bottom 0.44 eV above r²SCAN's, whose gap is 3.89 eV with the supercell's settings. Unless it is said below, a deep level stays put while those edges move, so its depth changes by that edge's shift.", "The defect's levels aren't settled, since at a charge of −3 the whole cell rearranged. Started from the same rearrangement, the perfect supercell gains nothing that matters in PBEsol, so the rearrangement is the defect's own, and reaches too far for this cell.", "The study goes on without counting those runs of the defect, so none of the numbers below is settled. That leaves no calculated state at a charge of −3, though one there may be stable. It may lie far lower, so any formation energy below may be far too high, and any charge beyond those that were calculated is a guess. As the Fermi level rises through the gap, the defect's charge goes from +3 to +1, then 0, then −1, then −2. (+3/+1) lies 1.82 eV above the valence-band top and 3.07 eV below the conduction-band bottom. It takes more than one electron at once, but there the charge +2 lies 0.08 eV higher, so near that a negative U isn't shown. (+1/0) lies 3.34 eV above the valence-band top and 1.56 eV below the conduction-band bottom. (0/−1) lies 3.63 eV above the valence-band top and 1.27 eV below the conduction-band bottom. (−1/−2) lies 4.47 eV above the valence-band top and 0.43 eV below the conduction-band bottom.", "At a charge of −2, with one unpaired electron and 46% of the atoms' spin on one N and one Zn, it has 1 C at 2.00 Å, 2 Zn at 2.28 to 2.31 Å and 1 N at 2.37 Å, where N had 1 C at 1.22 Å, 2 Zn at 1.98 to 2.03 Å and 1 N at 2.45 Å, and lies 0.5 Å off the site, and one C atom has moved 1.2 Å away from the defect's site. At a charge of −1, it has 1 C at 1.95 Å and 2 Zn at 2.27 Å, where N had 1 C at 1.22 Å and 2 Zn at 1.98 to 2.03 Å, and lies 0.3 Å off the site, and one C atom has moved 0.8 Å away from the defect's site. At a charge of 0, with one unpaired electron and 71% of the atoms' spin on three Zn and one N, it has 1 C at 1.95 Å, 1 N at 2.29 Å and 2 Zn at 2.33 to 2.39 Å, where N had 1 C at 1.22 Å and 2 Zn at 1.98 to 2.03 Å, and lies 0.9 Å off the site, and one C atom has moved 0.9 Å away from the defect's site. At a charge of +1, it has 1 C at 2.03 Å, 1 N at 2.17 Å and 2 Zn at 2.35 to 2.92 Å, where N had 1 C at 1.22 Å and 2 Zn at 1.98 to 2.03 Å, and lies 1.0 Å off the site, and one Zn atom has moved 1.1 Å away from the defect's site. At a charge of +3, it has 3 N at 1.96 to 2.09 Å and 1 C at 2.00 Å, where N had 1 C at 1.22 Å, and lies 1.6 Å off the site, and one Zn atom has moved 1.1 Å away from the defect's site.", "Formation energy, not settled: 3.47 eV with the Fermi level in mid-gap (−2.63 eV at the valence-band top and 2.66 eV at the conduction-band bottom), with chemical potentials, counted from the elements at 0 K, of 0.00 eV for Zn and −0.30 eV for N, in equilibrium with elemental C and elemental Zn. By these energies the crystal can't form from N₂ at 1000 K and 1 bar (−1.03 eV for N), so the growth that needs the least of that gas is taken, whether or not it is the best. Where the energy is below zero, the defect would form until it had moved the Fermi level.", "At a charge of +3 the defect can capture an electron from the conduction-band bottom, which frees 2.99 eV. Its luminescence isn't settled, since its levels aren't, so these numbers are only for information. The atoms then move, by 12.0 amu^½ Å in mass-weighted distance, and give 1.43 eV to phonons, so the emission peaks at 1.57 eV. Of that relaxation, 0.10 eV is the correction for the cell's size, mostly for the ions' polarisation beyond it. The motion and its forces are only those within the cell. By the forces that set off that motion, the phonons' mean energy is 50 meV, and so the Huang–Rhys factor is 29. That makes the band 0.63 eV wide at half its height in the cold, and 0.73 eV at 300 K. The two states' parabolas cross 0.43 eV up, which is the classical barrier to capture without light. Any error in HSE06's gap passes into these energies. This capture is at the level (+3/+2), 1.90 eV above the valence-band top and 2.99 eV below the conduction-band bottom. That isn't among the levels above, since the state at a charge of +2 misses being stable by 0.08 eV where it comes nearest. In that state, with one unpaired electron and 50% of the atoms' spin on two Zn, it has 2 N at 2.01 to 2.08 Å and 1 C at 2.06 Å, where N had 1 C at 1.22 Å, and lies 1.2 Å off the site, and 2 Zn atoms have moved 1.0 to 1.2 Å off their sites.", "At a charge of −3 at least one starting structure didn't settle, or rearranged the whole cell, and is left out.", "These further numbers aren't settled. A state at a charge of −3 isn't counted, since the whole cell rearranged. If it is counted, then by r²SCAN's own states, at +3, +2, +1, 0, −1, −2 and −3, (−2/−3) lies 0.33 eV below the conduction-band bottom.", "No charge more positive than +3 was calculated, though it may reach one, so a level may be missing, and the formation energy too high. Only the nearest neighbours are listed, so longer bonds may be left out.", "The remaining notes are on the crystal's structure and ground state.", "Learned potentials relaxed some other structures of this formula and put them higher, and DFT didn't calculate them, so one may still be lower."]}, "run_times": {"this_property": ["Our DFT code, r²SCAN single point (16 atoms, 45 k-points): 4 s on 4 vCPUs (AMD EPYC).", "Our DFT code, HSE06 single point with band energies (16 atoms, 45 k-points, bands at 4 k-points): 52 s on 16 vCPUs (AMD EPYC).", "Our DFT code, r²SCAN single point with band energies (16 atoms, 6×6×6 k-mesh, bands at 4 k-points): 13 s on 4 vCPUs (AMD EPYC).", "Our DFT code, r²SCAN DFPT Γ-point phonons, permittivity and Born charges with their ground state (16 atoms, 45 k-points, further k-points of its own for the field's response): 22 s on 16 vCPUs (AMD EPYC).", "pydefect, finite-size charge corrections, 26 runs: 2 to 3 s each on 4 vCPUs, summing to 56 s.", "Its runs, timed or not, include those on the perfect crystal, and any on an element, but not those behind its hull of competing phases."]}}